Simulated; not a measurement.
{"formula": "C18H13Cl2N3OS", "space_group": "P-1", "property": "Bader charges", "method": {"name": "r²SCAN+rVV10, with Bader's analysis of the density", "program": "our DFT code", "known_error": "In our tests on over 100 crystals, our DFT code's and VASP's mean charges of an element differed by 0.01 e in the median, and by about 0.3 e at most, in perchlorates, where our DFT code's match a calculation with all the electrons."}, "notes": ["Sites are numbered by element in the order of the structure's list, and are given only where an element's atoms differ by 0.05 e or more.", "A Bader charge is not an oxidation state: in a salt it's usually smaller, and in an alloy it also counts how the atoms share the space.", "Our own script averages the atoms' charges, and gives any maximum of the density on a bond between two like atoms of a non-metal or metalloid to those atoms.", "The remaining notes are on the crystal's structure and ground state.", "In a crystal of molecules, the gap in r²SCAN+rVV10 was typically 35 to 45% narrower than by G₀W₀ in our tests."], "structure": {"cell": {"a": 8.199, "b": 8.064, "c": 14.302, "alpha": 98.93, "beta": 92.07, "gamma": 120.77}, "sites": [["C", "2i", 0.0027, 0.1493, 0.3936], ["C", "2i", 0.0128, 0.7637, 0.1882], ["C", "2i", 0.0615, 0.8026, 0.7637], ["C", "2i", 0.1041, 0.3731, 0.6458], ["C", "2i", 0.082, 0.6848, 0.336], ["C", "2i", 0.1195, 0.8515, 0.6761], ["C", "2i", 0.1211, 0.2424, 0.2185], ["C", "2i", 0.1252, 0.7299, 0.9093], ["C", "2i", 0.1377, 0.754, 0.252], ["C", "2i", 0.1729, 0.2938, 0.7932], ["C", "2i", 0.1858, 0.1995, 0.3751], ["C", "2i", 0.2285, 0.361, 0.7085], ["C", "2i", 0.2185, 0.6771, 0.4051], ["C", "2i", 0.2451, 0.2436, 0.288], ["C", "2i", 0.2853, 0.7269, 0.9598], ["C", "2i", 0.3061, 0.2858, 0.8598], ["C", "2i", 0.4154, 0.2398, 0.9844], ["C", "2i", 0.4915, 0.3362, 0.8476], ["H", "2i", -0.0011, 0.5802, 0.8908], ["H", "2i", 0.0455, 0.8891, 0.5392], ["H", "2i", 0.0586, 0.8165, 0.1231], ["H", "2i", 0.0881, 0.8242, 0.9558], ["H", "2i", 0.153, 0.4288, 0.5815], ["H", "2i", 0.1663, 0.273, 0.1497], ["H", "2i", 0.145, 0.5946, 0.4593], ["H", "2i", 0.2822, 0.8029, 0.2364], ["H", "2i", 0.3298, 0.8253, 0.4423], ["H", "2i", 0.2905, 0.6079, 0.3691], ["H", "2i", 0.3704, 0.4035, 0.6906], ["H", "2i", 0.3862, 0.2757, 0.2739], ["H", "2i", 0.423, 0.6136, 0.2087], ["O", "2i", 0.1909, 0.8051, 0.8262], ["N", "2i", 0.2597, 0.226, 0.9462], ["N", "2i", 0.273, 0.6733, 0.0413], ["N", "2i", 0.4411, 0.6939, 0.072], ["S", "2i", 0.4972, 0.1967, 0.086], ["Cl", "2i", 0.3424, 0.2064, 0.4629], ["Cl", "2i", 0.3484, 0.9146, 0.6556]], "relaxed_in": "r²SCAN+rVV10", "starting_structure": "a measured one from the Crystallography Open Database"}, "values": {"mean_charges_e": {"C": 0.19, "H": 0.06, "O": -1.16, "N": -0.95, "S": 0.32, "Cl": -0.24}, "charges_of_unlike_sites_e": {"C1": 0.06, "C2": -0.03, "C3": 0.58, "C4": -0.04, "C5": -0.01, "C6": 0.09, "C7": -0.01, "C8": 0.52, "C9": -0.05, "C10": 0.0, "C11": 0.06, "C12": -0.04, "C13": -0.01, "C14": 0.02, "C15": 0.54, "C16": 0.46, "C17": 0.88, "C18": 0.34, "H1": 0.11, "H2": 0.11, "H3": 0.06, "H4": 0.09, "H5": 0.04, "H6": 0.07, "H7": 0.01, "H8": 0.04, "H9": 0.04, "H10": 0.02, "H11": 0.03, "H12": 0.08, "H13": 0.11, "N1": -1.21, "N2": -0.74, "N3": -0.91}, "mean_basin_volumes_Å3": {"C": 9.6, "H": 6.4, "O": 13.0, "N": 14.0, "S": 24.6, "Cl": 30.5}}, "ground_state": {"method": "r²SCAN+rVV10", "program": "our DFT code", "energy_above_hull_meV_per_atom": 333, "magnetic_order": "none"}, "notes_on_the_results": {"notes": ["The remaining notes are on the crystal's structure and ground state.", "Its volume ends 7% smaller than in the measured structure from which it began. The calculation leaves out thermal and zero-point expansion."]}, "run_times": {"this_property": ["Our DFT code, r²SCAN+rVV10 single point with Bader charges (76 atoms, 60 k-points): 62 s on 16 vCPUs (Intel Xeon)."]}}